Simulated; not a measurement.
{"formula": "Tl2SnCl6", "space_group": "Fm-3m", "property": "spin–orbit splittings at the band edges", "method": {"name": "r²SCAN with spin–orbit coupling", "program": "dft", "known_error": "In our tests on 11 semiconductors with no atom heavier than tellurium, r²SCAN's split-off energies were typically 5% under the measured ones (in Carrier and Wei, arXiv:cond-mat/0403409), while its gaps are usually too narrow, and its spin splittings have had only one test against measurement (Sakano et al., arXiv:1205.3005)."}, "notes": ["The bands, and so the gap, were made self-consistent with spin–orbit coupling, with no atom moved.", "The crystal has an inversion, which with time reversal keeps every level twofold, so no band's spins are split.", "The remaining notes are on the crystal's structure and ground state.", "Without spin–orbit coupling, the gap in r²SCAN+rVV10 of a halide of Tl or Pb is typically about 10% too narrow."], "values": {"r²SCAN_gap_without_the_coupling_eV": 2.84, "r²SCAN_gap_with_the_coupling_eV": 2.83, "valence_top_at": "X", "conduction_bottom_at": "Γ", "valence_spin_splitting_meV": 0, "valence_spin_splitting_coefficient_α_eV_Å": 0, "conduction_spin_splitting_meV": 0, "conduction_spin_splitting_coefficient_α_eV_Å": 0}, "structure": {"cell": {"a": 9.87}, "sites": [["Tl", "8c", 0.25, 0.25, 0.25], ["Sn", "4a", 0, 0, 0], ["Cl", "24e", 0.247, 0, 0]], "relaxed_in": "r²SCAN+rVV10", "starting_structure": "a measured one from the Crystallography Open Database"}, "ground_state": {"method": "r²SCAN+rVV10", "program": "dft", "energy_above_hull_meV_per_atom": 0, "magnetic_order": "none"}, "notes_on_the_results": {"notes": ["Without the coupling, neither edge is a threefold level that lies clear of the other bands, so no split-off energy is given."]}, "run_times": {"this_property": ["r²SCAN single point, 2 runs (9 atoms): 7 s (4×4×4 k-mesh) and 8 s (6×6×6 k-mesh) on 4 vCPUs (AMD EPYC).", "r²SCAN single point with band energies, 2 runs (9 atoms, 4×4×4 k-mesh): 6 s (bands at 5 k-points) and 8 s (bands at 20 k-points) on 4 vCPUs (AMD EPYC).", "r²SCAN+SOC single point with band energies (9 atoms, 4×4×4 k-mesh, with a search for the band edges over many further k-points): 7 s on 16 vCPUs (AMD EPYC).", "Together these used 3.8 vCPU-minutes."]}}